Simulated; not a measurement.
{"formula": "Ca3V2O7", "space_group": "Cm", "property": "phonon spectrum", "method": {"name": "harmonic phonons by finite displacements in r²SCAN+U", "program": "Our DFT code for the forces and phonopy 4.13 for the interpolation, with our own scripts for the force constants and sums", "known_error": "In our tests of r²SCAN, 11 of 136 crystals with a measured structure had an imaginary mode, and in 7 crystals whose lowest mode was at 20i to 73i cm⁻¹, VASP's lay within 9 cm⁻¹ of it."}, "notes": ["The force constants are from frozen waves at 8 distinct wavevectors, on a superlattice that is at least 10 Å across.", "Its magnetic state has less symmetry than its space group, as has any distortion that comes with it, which can split modes, and where it makes two kinds of one named point, the softer is listed.", "The LO–TO splitting is from Born charges and ε∞ found by perturbation theory in our DFT code with PBEsol+U, on the crystal as relaxed in PBEsol+U, with a U of 2.4 eV on V, so the longitudinal modes and the highest frequency are less sure than the rest.", "The zone's boundary is listed only where a wave doubles the cell.", "The dispersion's lines are in the reciprocal axes of the conventional cell, and run from Γ up to the wave that doubles the primitive cell. A point with * is interpolated, which is least sure for the lowest branches, and can make a real mode imaginary. At ζ = 0 the longitudinal modes have their shift for that direction. The moments make some equivalent directions unlike. Each line is only one of those, and its indices don't say which.", "A negative frequency is an imaginary one.", "Wavevectors q are in the reciprocal axes of the conventional cell. After ≡ comes the shortest equivalent one.", "The remaining notes are on the crystal's structure and ground state.", "r²SCAN+U can choose the wrong magnetic order, or give one to a crystal that really has none.", "A U can give moments to a compound with one d electron that really has none, as it does the metal SrVO₃, and VO₂, whose ions really pair.", "With a U, an order of the d orbitals can distort a crystal far more than it really does."], "caution": "Some of these results are doubtful; see the notes after them.", "values": {"has_imaginary_modes": true, "most_imaginary_frequency_cm-1": -260, "most_imaginary_at": "q = (1, 0, 0) ≡ (0, 1, 0)", "highest_frequency_cm-1": 763, "optical_frequencies_at_gamma_cm-1": [-255, 100, 108, 115, 132, 144, 150, 154, 156, 158, 168, 169, 172, 194, 199, 210, 210, 218, 219, 221, 223, 224, 237, 243, 243, 252, 257, 259, 270, 281, 282, 284, 289, 292, 307, 316, 327, 331, 339, 346, 351, 368, 370, 371, 375, 378, 400, 432, 432, 446, 451, 452, 458, 474, 482, 486, 488, 516, 523, 528, 542, 543, 558, 579, 580, 680, 712, 732, 762], "frequencies_at_zone_boundary_cm-1": {"q = (1, 0, 0) ≡ (0, 1, 0)": [-260, 63, 68, 72, 85, 116, 119, 129, 145, 148, 150, 160, 160, 165, 168, 169, 177, 202, 206, 207, 215, 221, 223, 227, 229, 235, 242, 249, 256, 259, 262, 268, 276, 278, 291, 292, 299, 303, 318, 329, 341, 342, 346, 355, 365, 369, 376, 385, 394, 426, 428, 438, 449, 454, 458, 476, 481, 486, 492, 494, 523, 525, 543, 544, 558, 578, 579, 664, 723, 732, 737, 762], "q = (0, 0, 1/2)": [-186, 10, 90, 110, 110, 111, 115, 118, 134, 140, 144, 155, 169, 179, 181, 183, 197, 199, 201, 204, 208, 213, 219, 239, 254, 257, 259, 264, 271, 274, 284, 289, 295, 296, 296, 301, 304, 323, 328, 335, 336, 341, 355, 359, 363, 373, 383, 385, 398, 400, 405, 426, 426, 429, 470, 471, 477, 483, 505, 509, 512, 516, 557, 559, 565, 566, 591, 598, 715, 730, 742, 754], "q = (1, 0, 1/2) ≡ (0, 1, 1/2)": [-170, 41, 97, 109, 115, 117, 120, 126, 132, 137, 140, 141, 166, 172, 179, 186, 189, 197, 206, 210, 215, 219, 222, 236, 237, 247, 251, 269, 271, 271, 273, 280, 282, 284, 288, 314, 315, 320, 327, 330, 336, 340, 353, 361, 370, 377, 390, 392, 393, 398, 412, 429, 448, 448, 460, 471, 473, 489, 490, 498, 518, 521, 555, 558, 567, 574, 586, 590, 722, 736, 740, 752], "q = (1/2, 1/2, 0)": [-133, -53, 71, 90, 102, 124, 127, 129, 138, 142, 146, 151, 160, 167, 169, 180, 183, 187, 192, 200, 204, 211, 219, 226, 237, 239, 239, 251, 252, 260, 264, 272, 280, 284, 307, 310, 315, 328, 337, 345, 346, 352, 360, 363, 370, 373, 373, 386, 399, 407, 417, 421, 432, 442, 460, 466, 471, 498, 504, 506, 520, 529, 544, 558, 568, 569, 593, 596, 722, 730, 742, 752], "q = (1/2, 1/2, 1/2)": [-84, 72, 81, 95, 115, 129, 131, 137, 142, 146, 154, 155, 161, 163, 178, 186, 196, 200, 202, 206, 210, 212, 218, 230, 237, 240, 246, 250, 260, 266, 271, 279, 286, 291, 294, 302, 310, 315, 319, 319, 326, 340, 345, 351, 364, 366, 373, 374, 400, 406, 427, 454, 454, 461, 470, 482, 489, 498, 507, 517, 520, 526, 529, 531, 552, 557, 561, 564, 686, 717, 746, 760]}, "dispersion_cm-1": {"(ζ, 0, 0)": {"ζ = 0": [-255, 0, 0, 0, 100, 108, 115, 132, 144, 151, 154, 156, 160, 168, 169, 178, 194, 199, 210, 210, 218, 221, 223, 224, 232, 238, 243, 243, 252, 257, 270, 274, 281, 282, 286, 289, 307, 315, 325, 331, 333, 346, 349, 352, 368, 370, 375, 376, 400, 431, 432, 446, 451, 451, 458, 472, 479, 486, 487, 503, 516, 523, 528, 542, 543, 577, 580, 680, 695, 712, 732, 762], "ζ = 1/2*": [-134, -47, 70, 89, 108, 123, 125, 128, 137, 139, 148, 149, 163, 166, 175, 178, 186, 188, 194, 194, 206, 207, 222, 224, 232, 238, 243, 251, 254, 262, 262, 277, 283, 285, 293, 311, 322, 327, 337, 343, 351, 352, 356, 367, 368, 371, 380, 384, 399, 400, 414, 420, 433, 450, 456, 469, 469, 497, 505, 508, 519, 530, 544, 558, 569, 569, 591, 597, 721, 732, 742, 752], "ζ = 1": [-260, 63, 68, 72, 85, 116, 119, 129, 145, 148, 150, 160, 160, 165, 168, 169, 177, 202, 206, 207, 215, 221, 223, 227, 229, 235, 242, 249, 256, 259, 262, 268, 276, 278, 291, 292, 299, 303, 318, 329, 341, 342, 346, 355, 365, 369, 376, 385, 394, 426, 428, 438, 449, 454, 458, 476, 481, 486, 492, 494, 523, 525, 543, 544, 558, 578, 579, 664, 723, 732, 737, 762]}, "(0, ζ, 0)": {"ζ = 0": [-255, 0, 0, 0, 100, 108, 115, 132, 144, 150, 155, 156, 158, 168, 170, 172, 195, 199, 210, 212, 219, 220, 221, 223, 231, 237, 243, 243, 252, 257, 259, 271, 281, 284, 288, 292, 298, 308, 316, 327, 336, 339, 351, 351, 370, 371, 374, 378, 395, 432, 432, 446, 451, 451, 457, 474, 482, 486, 488, 490, 516, 523, 542, 543, 558, 579, 580, 680, 701, 713, 732, 762], "ζ = 1/2*": [-257, 38, 41, 70, 88, 103, 116, 129, 144, 151, 154, 156, 164, 167, 171, 174, 188, 200, 202, 208, 212, 220, 224, 226, 231, 234, 243, 245, 252, 258, 269, 273, 275, 281, 287, 290, 298, 306, 316, 331, 335, 341, 349, 353, 366, 372, 376, 381, 394, 429, 431, 438, 448, 455, 463, 475, 480, 482, 489, 495, 520, 523, 543, 543, 558, 579, 579, 669, 712, 727, 732, 762], "ζ = 1": [-260, 63, 68, 72, 85, 116, 119, 129, 145, 148, 150, 160, 160, 165, 168, 169, 177, 202, 206, 207, 215, 221, 223, 227, 229, 235, 242, 249, 256, 259, 262, 268, 276, 278, 291, 292, 299, 303, 318, 329, 341, 342, 346, 355, 365, 369, 376, 385, 394, 426, 428, 438, 449, 454, 458, 476, 481, 486, 492, 494, 523, 525, 543, 544, 558, 578, 579, 664, 723, 732, 737, 762]}, "(0, 0, ζ)": {"ζ = 0": [-255, 0, 0, 0, 100, 110, 115, 132, 144, 153, 154, 156, 166, 168, 169, 194, 199, 209, 210, 217, 218, 221, 222, 224, 235, 243, 243, 245, 256, 257, 259, 270, 281, 282, 289, 291, 298, 307, 318, 331, 332, 339, 346, 368, 370, 370, 375, 377, 400, 431, 432, 446, 449, 451, 456, 458, 481, 486, 487, 488, 516, 523, 528, 543, 557, 576, 580, 680, 692, 712, 732, 762], "ζ = 1/4*": [-226, 59, 69, 87, 103, 115, 116, 129, 130, 147, 151, 155, 167, 168, 172, 186, 190, 194, 207, 209, 220, 221, 227, 231, 239, 246, 256, 261, 265, 271, 280, 280, 287, 288, 290, 293, 297, 304, 312, 332, 339, 344, 350, 362, 372, 378, 381, 387, 397, 417, 418, 426, 436, 445, 458, 468, 479, 489, 491, 509, 511, 524, 524, 547, 561, 575, 580, 644, 709, 729, 731, 759], "ζ = 1/2": [-186, 10, 90, 110, 110, 111, 115, 118, 134, 140, 144, 155, 169, 179, 181, 183, 197, 199, 201, 204, 208, 213, 219, 239, 254, 257, 259, 264, 271, 274, 284, 289, 295, 296, 296, 301, 304, 323, 328, 335, 336, 341, 355, 359, 363, 373, 383, 385, 398, 400, 405, 426, 426, 429, 470, 471, 477, 483, 505, 509, 512, 516, 557, 559, 565, 566, 591, 598, 715, 730, 742, 754]}}, "density_of_states": {"bin_width_cm-1": 40, "percent_of_modes": [0, 2, 5, 8, 9, 9, 9, 9, 7, 7, 5, 6, 5, 7, 3, 1, 0, 1, 4, 1], "percent_imaginary": 1.4}, "mean_frequency_cm-1": null, "zero_point_energy_meV_per_atom": null, "vibrational_entropy_J_per_K_mol_atoms": null, "isochoric_heat_capacity_J_per_K_mol_atoms": null}, "structure": {"cell": {"a": 5.411, "b": 18.912, "c": 5.417, "beta": 90.22}, "sites": [["Ca", "2a", 0, 0, 0], ["Ca", "2a", 0.4849, 0, 0.5], ["Ca", "4b", 0.0009, 0.1842, 0.9362], ["Ca", "4b", 0.4817, 0.1842, 0.437], ["V", "4b", 0.4898, 0.4004, 0.4639], ["V", "4b", 0.4927, 0.0995, 0.9646], ["O", "2a", 0.5592, 0, 0.9599], ["O", "2a", 0.9251, 0, 0.4533], ["O", "4b", 0.0533, 0.1968, 0.4838], ["O", "4b", 0.2111, 0.389, 0.6862], ["O", "4b", 0.2122, 0.0846, 0.7478], ["O", "4b", 0.272, 0.085, 0.2475], ["O", "4b", 0.2737, 0.3897, 0.186], ["O", "4b", 0.4317, 0.1967, 0.978]], "relaxed_in": "r²SCAN+U (U = 1 eV on V)", "starting_structure": "a calculated one from the Materials Project"}, "ground_state": {"method": "r²SCAN+U", "program": "our DFT code", "energy_above_hull_meV_per_atom": 13, "magnetic_order": "antiferromagnetic"}, "notes_on_the_results": {"notes": ["There are imaginary modes at 8 of the 8 wavevectors that were calculated. The lowest calculated mode is 260i cm⁻¹ at the zone-boundary point q = (1, 0, 0) ≡ (0, 1, 0). It has 83% of its kinetic energy on O and 16% on V. O moves furthest. So the crystal, as calculated, would distort at 0 K.", "The optical frequencies at Γ are without the shift of the longitudinal modes, which takes none above the highest.", "The sums over the modes don't count as values, since they need every mode to be real. With every imaginary mode, which is 1.4% of all, taken as a real one of the same size, the sums over the zone give a mean frequency of 334 cm⁻¹, a zero-point energy of 62.1 meV per atom, and at 298 K an entropy of 19.6 and a heat capacity of 19.7 J/(K·mol of atoms).", "The forces are those of its calculated antiferromagnetic order at 0 K.", "Its d or f orbitals are ordered, and how its modes split depends on which of their states the search found.", "The remaining notes are on the crystal's structure and ground state.", "The crystal's structure is within 0.1 Å of space group Cmc2_1.", "The crystal's relaxation began in space group Cmc2_1 with 24 atoms in the primitive cell, and didn't keep that symmetry."]}, "run_times": {"this_property": ["Our DFT code, r²SCAN+U single point, 649 runs (spin-polarised): from 2.2 min (48 atoms, 120 k-points) to 16 min (96 atoms, 60 k-points) on 16 vCPUs, summing to 76 h.", "Our DFT code, PBEsol+U single point, 4 runs (48 atoms, spin-polarised): from 22 s (18 k-points) to 3.3 min (96 k-points) on 16 vCPUs (AMD EPYC), summing to 6.7 min.", "Our DFT code, PBEsol+U search for the lowest filling of the orbitals (48 atoms, 6 k-points, spin-polarised, light settings): 11 min on 4 vCPUs (AMD EPYC).", "Our DFT code, PBEsol+U relaxation (48 atoms, 40 k-points, spin-polarised, 16 steps): 3.5 min on 16 vCPUs (AMD EPYC).", "Our DFT code, PBEsol+U single point with band energies, 2 runs (48 atoms, 75 k-points, spin-polarised): 2.3 min (bands at 29 k-points) and 5.8 min (bands at 180 k-points) on 16 vCPUs (AMD EPYC).", "Our DFT code, PBEsol+U DFPT permittivity and Born charges with their ground state (48 atoms, 75 k-points, further k-points of its own for the field's response, spin-polarised): 37 min on 16 vCPUs (AMD EPYC).", "phonopy, phonon spectrum and thermal properties from given force constants (24 atoms): 13 s on 4 vCPUs (AMD EPYC).", "phonopy, phonon density of states from given force constants (24 atoms): 5 s on 4 vCPUs (AMD EPYC).", "phonopy, phonon dispersion from given force constants (24 atoms): 2 s on 4 vCPUs (AMD EPYC).", "Together these used 1235 vCPU-hours."]}}